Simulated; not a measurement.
{"step": "Mo(N(CH3)2)2N* → Mo(N(CH3)2)2* + N*", "face": "β-Mo₂N(001)", "about": "Part of a network of reactions for the thermal atomic layer deposition of Mo2N on itself. The slab was cut from the crystal at rev-vdW-DF2's lattice (a = 4.244, c = 7.987 Å), and is 10.3 Å thick, with its lowest 67% of atoms held and Mo and N outermost. In rev-vdW-DF2 it had the lowest surface energy of 12 endings with the film's own formula, of 8 low-index faces that aren't polar, each in its smallest cell. In rev-vdW-DF2's tests of this slab with Cl, CO and an adatom, a finer k-mesh than the energies' moved an energy of adsorption by up to 0.03 eV (1.3%), a wider cell (where the site was the same) by 0.01 eV (0.4%), and more held layers by 0.01 eV (0.6%), where the percentages are of those energies' mean size. In rev-vdW-DF2 3.5% of the bulk crystal's phonon modes are imaginary, down to 125i cm⁻¹, so it may distort, though this slab didn't. By that functional's static energies this ending would take up more N wherever the film is stable, so a lone fragment here binds to a face that would probably be partly covered. Vibrations are taken on a rigid slab, so by the reduced mass the stretch of a bond to one of its N, other than H's, can be a quarter or more too low. The film is taken to be this form of the crystal, though it may grow in another, or be amorphous.", "method": "Plane-wave PAW DFT in our DFT code. rev-vdW-DF2 made the structures and vibrations, from starts that learned potentials proposed, and r²SCAN+rVV10, optB88-vdW and RPBE are single points on those structures. optB88-vdW is close kin to rev-vdW-DF2, so their agreement shows little, and RPBE has no dispersion, so it binds large fragments too weakly. A star marks what is adsorbed. Each fragment is alone in its cell on a clean face, where a film that grows is crowded and rough. Energies are electronic, with no zero-point energy unless they say so. The slab is Mo72N36, with its lowest 72 atoms held, in a cell of 1.08 nm² by 30 Å, with a dipole correction. Its k-mesh is 2×2 shifted for structures and 3×3 shifted for energies, which are extrapolated from a Gaussian smearing of 0.2 eV. Each energy had a search for lower electronic states. rev-vdW-DF2's also tested for a magnet, and the other methods have spin only where it found one. Wavenumbers are with the slab held still, so by the reduced mass the stretch of a bond to one of its atoms is too low, by up to about half where that atom is much the lighter. Reactants and products are each at their lowest found, and apart, from runs that aren't among those timed here. Atoms count as bonded within 1.22 times the sum of their covalent radii plus 0.1 Å, and hollows of different stacking aren't told apart.", "search": "The learned potential PET-MAD began 18 scans and 40 guesses with the bonds half made, and refined the lowest, which it also tried at 24 other places. Another learned potential climbed from 32 copies of the lowest tops. DFT tried 4 of the lowest paths, and a lower one may exist. Moves between sites and conformers are taken to be faster than the step. One calculator jumped between all these structures, which is the likely cause of any warning on its trajectory's energy.", "known_errors": ["Against 15 barriers of small molecules on Ru, Rh, Ir and NiAl, derived from measurements (three are those of functionals that match molecular beams, one of them RPBE), the mean absolute error was 0.41 eV (46% of the mean size) in rev-vdW-DF2, 0.50 (55%) in r²SCAN+rVV10, 0.35 (39%) in optB88-vdW and 0.16 (18%) in RPBE. On average rev-vdW-DF2 put the 7 from the gas 0.56 eV (77%) too low, the 5 splittings on the surface 0.29 eV (31%) too low and the 3 recombinations 0.28 eV (22%) too high. In rev-vdW-DF2, 29 differences between them of over 0.2 eV (0.87 on average) were 58% off, and 86% had the right sign. So rev-vdW-DF2 missed our pass mark (0.2 eV and 25%, with differences under 50% off and 85% right in sign). RPBE met it. Trends between faces are barely tested. No measured case had a halogen, a precursor or a large ligand, or was on Mo or a silicide.", "In all 26 whole reactions that were checked against tabulated enthalpies (of metal halides, carbonyls and RuO₄), all four methods put the way from the gaseous precursor to the film too far uphill, by a mean 1.6 to 1.9 eV a molecule (47% to 57% of the mean size). Their spread doesn't show this error, and how it's shared among the steps is unknown.", "A random 162 steps were searched again on PET-MAD alone, about three times as hard and from another seed. In rev-vdW-DF2 its top was over 0.1 eV lower (about 14% of a typical barrier) in 24, and that much higher in 11. Only 10 of the lower ones were converged saddles that lead to the products, and those were at most 0.5 eV lower.", "As a test of the program alone, VASP made r²SCAN+rVV10 single points on the same structures for 1099 steps of smaller fragments without spin. Its barriers differed from our DFT code's by a mean 0.004 eV (0.6% of their mean size), and by at most 0.03."], "outcome": "The top is a saddle that was converged on DFT's forces, with a negative curvature along its mode. DFT relaxations from its two sides gave the structures before and after it. Those could stop at 0.05 eV/Å, so either may be a shelf and no true minimum.", "top_above_the_reactants_eV": {"rev-vdW-DF2": 1.53, "r²SCAN+rVV10": 1.51, "optB88-vdW": 1.43, "RPBE": 1.48, "range": "0.10 eV, 7% of their mean size (0.10 eV without RPBE)"}, "reaction_energy_eV": {"rev-vdW-DF2": 0.22, "r²SCAN+rVV10": 0.31, "optB88-vdW": 0.21, "RPBE": 0.35, "range": "0.14 eV, 51% of their mean size (0.10 eV without RPBE)", "signs": "agree"}, "rates": {"about": "By transition-state theory, at kT/h over the highest in free energy of the top and the two sides, with no tunnelling, diffusion or count of equivalent paths. Where two fragments meet, a constant is per site, and is to be multiplied by both coverages. The adsorbate's atoms vibrate harmonically on a rigid slab, with imaginary modes and those under 50 cm⁻¹ raised to that, which understates the entropy of what is loosely bound.", "°C": [200, 300, 400], "forward": {"rev-vdW-DF2_zero_point_change_to_the_top_eV": -0.04, "rev-vdW-DF2_prefactor_over_the_top_at_300_°C_per_s": "1.4e+13", "log10_rate_constant_per_s": {"rev-vdW-DF2": [-2.8, 0.1, 2.0], "r²SCAN+rVV10": [-2.6, 0.2, 2.2], "optB88-vdW": [-1.7, 0.9, 2.8], "RPBE": [-2.3, 0.5, 2.4], "range": [1.1, 0.8, 0.8], "range_without_RPBE": [1.1, 0.8, 0.8]}}, "backward": {"rev-vdW-DF2_zero_point_change_to_the_top_eV": 0.01, "rev-vdW-DF2_prefactor_over_the_top_at_300_°C_per_s": "7.4e+12", "log10_rate_constant_per_s": {"rev-vdW-DF2": [-1.2, 1.3, 3.0], "r²SCAN+rVV10": [-0.1, 2.2, 3.8], "optB88-vdW": [-0.2, 2.1, 3.7], "RPBE": [0.7, 2.8, 4.3], "range": [1.9, 1.5, 1.3], "range_without_RPBE": [1.1, 0.9, 0.8]}}}, "in_rev-vdW-DF2": {"apart": {"Mo(N(CH3)2)2N*": "Mo to 4 Mo; N to 1 Mo (×3)", "Mo(N(CH3)2)2*": "Mo to 4 Mo; N to 1 Mo (×2)", "N*": "N to 4 Mo"}, "along_the_path": {"before": {"eV_against_the_top_on_the_structures_mesh": -1.5, "parting_Mo1–N20_Å": 1.73, "bonded": "Mo to 4 Mo; N to 1 Mo (×3)"}, "top": {"eV_against_the_top_on_the_structures_mesh": 0.0, "parting_Mo1–N20_Å": 3.35, "bonded": "Mo to 4 Mo; N to 1 Mo (×3)"}, "after": {"eV_against_the_top_on_the_structures_mesh": -1.08, "parting_Mo1–N20_Å": 4.45, "bonded": "Mo to 4 Mo; N to 1 Mo (×2); N to 4 Mo"}}, "at_the_top": {"bonds_to_the_slab_Å": {"Mo1–Mo(s)": [2.32, 2.78, 2.79, 2.93], "N6–Mo(s)": [2.21], "N15–Mo(s)": [2.22], "N20–Mo(s)": [1.71]}, "own_bonds_Å": {"Mo1–N6": 2.13, "C2–N6": 1.47, "N6–C7": 1.48, "Mo1–N15": 2.13, "C11–N15": 1.48, "N15–C16": 1.48}, "bader_charge_e": -1.25, "bader_charges_e": {"Mo1": 0.68, "C2": 0.29, "N6": -1.1, "C7": 0.29, "C11": 0.29, "N15": -1.1, "C16": 0.29, "N20": -0.9}, "work_function_eV": {"clean": 4.15, "with_it": 3.63}, "d_band_centre_of_the_bonded_atoms_when_clean_eV": -0.3, "largest_move_of_a_slab_atom_Å": 0.43, "wavenumbers_cm-1": "79i 82 103 107 118 126 145 162 169 182 211 225 229 264 269 286 293 295 303 427 442 514 518 873 894 902 1004 1007 1060 1065 1093 1095 1113 1117 1196 1197 1370 1371 1398 1400 1417 1420 1427 1428 1436 1440 1444 1445 2833 2848 2855 2879 2900 2903 2913 2923 3013 3027 3047 3053", "structure_Å": "Mo1 0.00 0.00 1.60; C2 -1.34 2.62 2.62; H3 -0.46 3.08 2.17; H4 -2.21 3.29 2.51; H5 -1.16 2.50 3.71; N6 -1.63 1.31 2.01; C7 -2.77 0.73 2.77; H8 -3.00 -0.28 2.42; H9 -2.52 0.69 3.85; H10 -3.66 1.38 2.66; C11 0.79 -2.71 2.80; H12 1.50 -3.56 2.78; H13 -0.18 -3.03 2.40; H14 0.65 -2.42 3.85; N15 1.35 -1.59 2.02; C16 2.64 -1.24 2.65; H17 3.37 -2.07 2.53; H18 2.50 -1.07 3.73; H19 3.06 -0.33 2.21; N20 -2.36 -2.37 1.57; Mo(s) -1.76 -1.78 0.08; Mo(s) 1.15 1.14 -0.06; Mo(s) -1.75 1.20 -0.20; Mo(s) 1.25 -1.74 -0.19"}}, "run_times": ["a search for a fragment's poses with the learned potential PET-MAD (128 atoms): 1,356 s on 16 vCPUs (Intel Xeon).", "a search for a step's saddles with the learned potential PET-MAD (128 atoms): 1,766 s on 16 vCPUs (Intel Xeon).", "rev-vdW-DF2 search for a saddle and its ends in our DFT code, with the learned potential PET-MAD choosing the steps, 2 runs (128 atoms): 1,952 to 9,791 s each on 16 vCPUs (Intel Xeon).", "rev-vdW-DF2 relaxation of a slab in our DFT code (108 atoms): 56 s on 16 vCPUs (AMD EPYC).", "rev-vdW-DF2 single point on a slab in our DFT code, with a search for lower electronic states, 3 runs (108 to 128 atoms): 44 to 733 s each on 16 vCPUs (AMD EPYC, Intel Xeon).", "r²SCAN+rVV10 single point on a slab in our DFT code, with a search for lower electronic states, 2 runs (108 to 128 atoms): 206 to 351 s each on 16 vCPUs (AMD EPYC, Intel Xeon).", "optB88-vdW single point on a slab in our DFT code, with a search for lower electronic states, 2 runs (108 to 128 atoms): 107 to 213 s each on 16 vCPUs (Intel Xeon).", "RPBE single point on a slab in our DFT code, with a search for lower electronic states, 2 runs (108 to 128 atoms): 61 to 147 s each on 16 vCPUs (AMD EPYC, Intel Xeon).", "searches for saddles and their ends with a learned potential, and not DFT (128 atoms): 31 s on one shared H100.", "rev-vdW-DF2 force constants of an adsorbate by finite differences in our DFT code, 4 runs (128 atoms): 602 to 2,788 s each on 16 vCPUs (AMD EPYC, Intel Xeon)."]}